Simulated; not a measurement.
{"formula": "CaO2", "space_group": "C2/c", "property": "point defect", "of": {"defect": "F on O's site"}, "method": {"name": "HSE06 supercell at one k-point, with the atoms held where r²SCAN left them after a search in PBEsol, and corrected for its size", "program": "VASP 6.6.1, with our DFT code for the band gap and the permittivities, and pydefect 0.10.1 for the correction"}, "notes": ["Charges from +1 to −1 were calculated, in a supercell of 72 atoms whose images lie 10.4 Å apart. There, at one mean-value k-point, away from Γ, VASP relaxed ten defect structures with PBEsol, and then, with r²SCAN, the best at each charge that the defect held. A relaxation stops, often at its first step in the second functional, once it is predicted to gain under 4 meV more in the first or 8 meV in the second, and that gain is counted. One that runs out of steps may have up to 50 meV left. The size correction (after Kumagai and Oba) uses a static permittivity of 8.0 to 10.2 by axis.", "Only the nearest neighbours are listed, so longer bonds may be left out.", "The remaining notes are on the crystal's structure and ground state.", "The gap in r²SCAN is typically 20 to 30% too narrow, by our tests."], "caution": "Some of these results are doubtful; see the notes after them.", "values": {"host_band_gap_eV": 5.3, "stable_charges": [1, 0, -1], "transition_levels": [{"charges": "+1/0", "above_valence_band_eV": 1.39, "below_conduction_band_eV": 3.91}, {"charges": "0/-1", "above_valence_band_eV": 1.94, "below_conduction_band_eV": 3.36}]}, "structure": {"cell": {"a": 7.085, "b": 3.557, "c": 6.691, "beta": 118.87}, "sites": [["Ca", "4e", 0, 0.1578, 0.25], ["O", "8f", 0.1662, 0.3433, 0.0197]], "relaxed_in": "r²SCAN", "starting_structure": "a calculated one from the Open Quantum Materials Database"}, "ground_state": {"method": "r²SCAN", "program": "our DFT code", "energy_above_hull_meV_per_atom": 0, "magnetic_order": "none"}, "notes_on_the_results": {"notes": ["VASP then ran HSE06 on three of the defect's structures and on the perfect cell, with the atoms held. Those are the states that were stable in r²SCAN or might become so, and the hybrid hasn't tested any other charge. The valence-band top is the perfect cell's highest level, moved by r²SCAN's step from its k-point to the true top, and the gap of 5.3 eV is HSE06's by our DFT code.", "As the Fermi level rises through the gap, the defect's charge goes from +1 to 0, then −1. (+1/0) lies 1.39 eV above the valence-band top and 3.91 eV below the conduction-band bottom. (0/−1) lies 1.94 eV above the valence-band top and 3.36 eV below the conduction-band bottom.", "Counting from the valence-band top, the study from r²SCAN's energies, in the same gap, has (+1/0) at 1.09 eV; (0/−1) at 1.84 eV.", "At a charge of +1, it has 4 Ca at 2.35 to 2.48 Å and 2 O at 2.57 to 2.63 Å, where O had 2 O at 1.49 to 2.50 Å and 4 Ca at 2.39 to 2.44 Å, and one O atom has moved 1.3 Å away from the defect's site. At a charge of 0, with one unpaired electron and 78% of the atoms' spin on one O, it has 2 O at 2.20 to 2.35 Å and 4 Ca at 2.31 to 2.46 Å, where O had 2 O at 1.49 to 2.50 Å and 4 Ca at 2.39 to 2.44 Å, and lies 0.3 Å off the site. At a charge of −1, it has 4 Ca at 2.24 to 2.46 Å and 2 O at 2.24 to 2.38 Å, where O had 1 O at 1.49 Å and 3 Ca at 2.39 Å, and lies 0.5 Å off the site.", "At a charge of +1, HSE06 leaves a force of 1.4 eV/Å, net of any in the perfect cell, on an atom, so that state might gain up to some tenths of an eV by relaxing.", "In the study in r²SCAN, the last hole at a charge of +1 is bound hardly more deeply, if at all, than one that traps itself in the perfect crystal, which gains 1.00 eV with its self-interaction avoided. So it may belong or pass to the host, and that charge may not be stable. HSE06 often makes so wide a gap too narrow, by a few tenths of an eV or, in the widest, by over 2 eV, so levels may lie further from one edge or both than is given, and one just inside the true gap may be missed."], "on_the_method": {"known_error": "Twenty donors' levels were 0.13 eV from measured ones on average, but the eight deeper than 0.1 eV were 0.3 off and the worst 1.2."}}, "run_times": {"this_property": ["Our DFT code, r²SCAN single point (6 atoms, 144 k-points): 5 s on 4 vCPUs (AMD EPYC).", "Our DFT code, HSE06 single point with band energies (6 atoms, 81 k-points, bands at 5 k-points): 21 s on 16 vCPUs (AMD EPYC).", "Our DFT code, r²SCAN single point with band energies (6 atoms, 256 k-points, bands at 4 k-points): 7 s on 4 vCPUs (AMD EPYC).", "Our DFT code, r²SCAN DFPT Γ-point phonons, permittivity and Born charges with their ground state (6 atoms, 144 k-points, further k-points of its own for the field's response): 11 s on 16 vCPUs (AMD EPYC).", "pydefect, finite-size charge corrections, 11 runs: 2 to 3 s each on 4 vCPUs (AMD EPYC), summing to 27 s.", "Its runs, timed or not, include those on the perfect crystal, and the semilocal search for the defect's structures."]}}